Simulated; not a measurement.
{"reaction": "MoBr4 → MoBr3 + Br", "what": "Loss of Br from molybdenum tetrabromide as a radical, in the gas", "about": "Each species is calculated as one uncharged molecule in vacuum, in its lowest form found, whatever its form in a real solid, liquid or vapour. Molecules are chosen to fill series, and some have never been made.", "series": ["Loss of Br from MBr4 as a radical, in the gas", "Loss of X from MoX4 as a radical, in the gas", "Loss of Br from MoBrₙO₄₋ₙ as a radical, in the gas", "Loss of Br from MoBrₙ as a radical, in the gas"], "method": {"program": "The DFT code, in Gaussian basis sets, with all electrons and scalar relativity (X2C).", "structures": "Shapes, conformers and spins were searched with the learned potential OrbMol-v2. The lowest few of each spin were then relaxed in PBE0-D3(BJ), which also gave the harmonic vibrations. That used x2c-TZVPPall on C and H, and the energies' basis on other atoms.", "energies": "Single points on those structures, each with a search for lower electronic states, in x2c-TZVPPall (quadruple zeta from K on) with added diffuse functions, and with no counterpoise correction. Open shells are unrestricted, and so is a singlet where that lowers it. Each species has the spin that is lowest in ωB97M-V, which is the main method. ωB97M(2) is a double hybrid. Its second-order term can fail badly for a partly filled d shell, above all in the first row.", "CCSD(T)": "On restricted Hartree–Fock orbitals, in x2c-TZVPPall, plus MP2's change on going to x2c-QZVPPall with added diffuse functions. Hf to Hg instead have cc-pwCVTZ-PP and cc-pwCVQZ-PP, with core potentials. The valence is correlated, with any shells just under it, and the rest is frozen. It isn't extrapolated to a complete basis.", "thermal_terms": "An ideal gas at 1 bar, of rigid rotors with PBE0-D3(BJ)'s unscaled harmonic vibrations. The entropy of modes under about 100 cm⁻¹ is damped by Grimme's formula. Only one conformer counts, so entropies and free energies of floppy molecules are rough. All the methods share these terms, and the spin–orbit shift.", "charges_and_bond_orders": "Intrinsic charges and spin populations come from the DFT code's own form of intrinsic atomic orbitals, and bond orders are Wiberg–Mayer indices in similar orbitals.", "spin_orbit_coupling": "Its shift is that of self-consistent two-component PBE0, in a triple-zeta basis with spin–orbit core potentials on heavy atoms. A light degenerate radical has its first-order lowering instead, and a free F, Cl or Br atom has its hydride's shift plus that lowering (an atom's from the DFT code's built-in PBE atom)."}, "check_against_measurements": "On 30 measured transition metals' bond enthalpies (nearly all to F, Cl or methyl, and none of them to Zr or Hf), ωB97M-V is off by a mean of 18 kJ/mol (4.8%), and passes the marks that were set beforehand. Its changes between like molecules are 23% off, and 47 of the 49 clear ones have the right sign. The other methods' mean errors are PBE0-D3(BJ) 3.7%, r²SCAN-D4 6.2%, ωB97M(2) 5.3%, CCSD(T) 3.8% on 25. CCSD(T)'s leaves out 1 case with a free Cu atom or opposed spins, withheld by a rule made after this check showed that such values can be far off.", "check_of_the_search": "Of 139 random reactions that were searched again, with 2.5 times the effort and other random starts, 0 of 263 species and 2 of 32 saddles came out over 4 kJ/mol lower. The largest fall in a barrier was 41 kJ/mol (13%). The reaction enthalpies moved by a mean of 0.1 kJ/mol (0.04%). That leaves out 1 whose repeat hadn't ended.", "products_less_reactants": {"enthalpy_at_298_K_kJ_per_mol": {"ωB97M-V": 254.9, "PBE0-D3(BJ)": 278.6, "r²SCAN-D4": 301.0, "ωB97M(2)": 282.0, "CCSD(T)": 270.9}, "agreement": "The 5 values agree on its sign. They span 46 kJ/mol, or 18% of ωB97M-V's.", "its_parts_kJ_per_mol": {"ωB97M-V electronic energy": 272.1, "spin–orbit shift": -15.5, "PBE0-D3(BJ) zero-point energy": -2.7, "heating to 298 K": 1.0}, "PBE0-D3(BJ)_entropy_at_298_K_J_per_mol_K": 142, "ωB97M-V_Gibbs_energy_at_1_bar_kJ_per_mol": {"298 K": 213, "500 K": 182, "700 K": 152}, "D3(BJ)_dispersion's_part_of_PBE0's_value_kJ_per_mol": 11.7}, "the_broken_bond_in_PBE0-D3(BJ)": {"ligand": "Br", "distances_Å": {"Mo–Br": 2.37}, "bond_order": 1.05, "relaxed_force_constant_N_per_m": 237, "ligand's_intrinsic_charge_e": -0.24, "ligand's_Bader_charge_e": -0.4, "electronic_energy_to_part_the_unrelaxed_fragments_kJ_per_mol": 319, "their_relaxation_afterwards_kJ_per_mol": {"the rest": -24, "the ligand": 0}}, "ceilings_on_the_rate": {"method": "A rough ceiling, as no path was searched: the equilibrium constant, times the rate at which the two products would rejoin if every collision of hard spheres 5 Å across did so, and at most kT/h. A barrier to rejoining, a change of spin or the need to line up makes the real rate lower, perhaps by powers of ten. It's the forward rate alone, in the high-pressure limit, so a small molecule at a reactor's pressure can be far slower, and a surface far faster. The rates aren't checked against measurements, and an error of 10 kJ/mol changes one 8-fold at 300 °C. The methods share their entropies, whose error can be tenfold too, and isn't in the spread.", "200 °C": {"log10_of_the_rate_per_s": {"ωB97M-V": -10.9, "PBE0-D3(BJ)": -13.5, "r²SCAN-D4": -16.0, "ωB97M(2)": -13.9, "CCSD(T)": -12.6}, "spread_across_methods_in_powers_of_ten": 5.1, "in_ωB97M-V": {"set_by": "the products' parting", "ΔH_kJ_per_mol": 254, "log10_of_the_prefactor_of_exp(−ΔH/RT)_per_s": 17.2}}, "300 °C": {"log10_of_the_rate_per_s": {"ωB97M-V": -6.0, "PBE0-D3(BJ)": -8.1, "r²SCAN-D4": -10.2, "ωB97M(2)": -8.4, "CCSD(T)": -7.4}, "spread_across_methods_in_powers_of_ten": 4.2, "in_ωB97M-V": {"set_by": "the products' parting", "ΔH_kJ_per_mol": 254, "log10_of_the_prefactor_of_exp(−ΔH/RT)_per_s": 17.2}}, "400 °C": {"log10_of_the_rate_per_s": {"ωB97M-V": -2.5, "PBE0-D3(BJ)": -4.3, "r²SCAN-D4": -6.1, "ωB97M(2)": -4.6, "CCSD(T)": -3.7}, "spread_across_methods_in_powers_of_ten": 3.6, "in_ωB97M-V": {"set_by": "the products' parting", "ΔH_kJ_per_mol": 254, "log10_of_the_prefactor_of_exp(−ΔH/RT)_per_s": 17.2}}}, "species": [{"species": "MoBr4", "name": "molybdenum tetrabromide", "formula": "Br4Mo", "spin": "triplet", "⟨S²⟩_in_ωB97M-V": 2.015, "spins_tried": ["singlet", "triplet"], "electronic_energies_of_other_low_spins_over_this_one_kJ_per_mol": {"broken-symmetry singlet (a mixture of spins, with ⟨S²⟩ = 1.00 in ωB97M-V)": {"ωB97M-V": 30.6, "PBE0-D3(BJ)": 33.8, "r²SCAN-D4": 39.0, "ωB97M(2)": 29.9}}, "starts_relaxed": {"by the learned potential": 22, "by DFT, until clearly higher": 10}, "in_PBE0-D3(BJ)": {"bonds_to_the_centre": [{"ligand": "Br", "count": 4, "distances_Å": {"Mo–Br": 2.37}, "bond_order": 1.05, "relaxed_force_constant_N_per_m": 237, "ligand's_intrinsic_charge_e": -0.24}], "angles_degrees": {"Br–Mo–Br": [109, 110]}, "centre's_charge_e": {"intrinsic": 0.96, "Bader": 1.61}, "centre's_intrinsic_spin_population": 1.75, "dipole_moment_D": 0.0, "highest_filled_level_eV": -7.07, "orbital_gap_eV": 3.52, "zero_point_energy_kJ_per_mol": 9.1, "entropy_at_298_K_J_per_mol_K": 406, "strongest_harmonic_infrared_bands_[cm⁻¹,km/mol]": [[323, 175]], "atoms_Å": "Mo 0.000 0.000 0.000; Br -0.160 1.932 -1.363; Br -1.254 0.328 1.984; Br 2.271 -0.388 0.557; Br -0.852 -1.872 -1.177"}}, {"species": "MoBr3", "name": "molybdenum tribromide", "formula": "Br3Mo", "spin": "quartet", "⟨S²⟩_in_ωB97M-V": 3.771, "spins_tried": ["doublet", "quartet"], "electronic_energies_of_other_low_spins_over_this_one_kJ_per_mol": {"broken-symmetry doublet (a mixture of spins, with ⟨S²⟩ = 1.72 in ωB97M-V)": {"ωB97M-V": 63.8, "PBE0-D3(BJ)": 64.5, "r²SCAN-D4": 52.8, "ωB97M(2)": 66.6}}, "starts_relaxed": {"by the learned potential": 22, "by DFT, until clearly higher": 10}, "in_PBE0-D3(BJ)": {"bonds_to_the_centre": [{"ligand": "Br", "count": 3, "distances_Å": {"Mo–Br": 2.381}, "bond_order": 1.0, "relaxed_force_constant_N_per_m": 226, "ligand's_intrinsic_charge_e": -0.3}], "angles_degrees": {"Br–Mo–Br": [120]}, "centre's_charge_e": {"intrinsic": 0.9, "Bader": 1.39}, "centre's_intrinsic_spin_population": 2.98, "dipole_moment_D": 0.0, "highest_filled_level_eV": -7.13, "orbital_gap_eV": 3.49, "zero_point_energy_kJ_per_mol": 6.4, "entropy_at_298_K_J_per_mol_K": 373, "strongest_harmonic_infrared_bands_[cm⁻¹,km/mol]": [[332, 117]], "atoms_Å": "Mo 0.000 0.000 0.000; Br 1.143 -1.395 -1.555; Br 0.035 2.365 -0.273; Br -1.179 -0.969 1.827"}}, {"species": "Br", "name": "bromine atom", "formula": "Br", "smiles": "[Br]", "spin": "doublet", "⟨S²⟩_in_ωB97M-V": 0.752}], "run_times": ["search over shapes, conformers and spins, with the learned potential OrbMol-v2, 2 runs (4 to 5 atoms): 12 to 19 s each on 4 vCPUs (AMD EPYC).", "PBE0-D3(BJ) relaxations and vibrations, in the DFT code (5 atoms): 3,394 s on 8 vCPUs (AMD EPYC).", "single points in four functionals, with PBE0's charges and bond orders, in the DFT code, 2 runs (5 atoms): 172 to 275 s each on 8 vCPUs (AMD EPYC).", "PBE0-D3(BJ) relaxations and vibrations, in the DFT code, 2 runs (1 to 4 atoms): 7 to 5,117 s each on 4 vCPUs (AMD EPYC, Intel Xeon).", "single points in four functionals, with PBE0's charges and bond orders, in the DFT code, 3 runs (1 to 4 atoms): 12 to 461 s each on 4 vCPUs (AMD EPYC, Intel Xeon).", "PBE0 single points without and with spin–orbit coupling, in the DFT code, 3 runs (2 to 5 atoms): 3 to 238 s each on 4 vCPUs (AMD EPYC).", "CCSD(T) in a triple-zeta basis, and MP2 in a quadruple-zeta one, in the DFT code, 2 runs (4 to 5 atoms): 229 to 861 s each on 16 vCPUs (AMD EPYC).", "CCSD(T) in a triple-zeta basis, and MP2 in a quadruple-zeta one, in the DFT code (1 atoms): 4 s on 4 vCPUs (AMD EPYC).", "PBE0-D3(BJ) single points of the two unrelaxed fragments, in the DFT code (4 atoms): 19 s on 4 vCPUs (AMD EPYC)."]}